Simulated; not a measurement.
{"reaction": "[TiOCl(H₂O)₄]⁺ + H⁺ + e⁻ ⇌ [TiCl(OH)(H₂O)₄]⁺", "what": "Reduction of Ti(IV) with 1 × chloride, at a net charge of +1, to Ti(III), with a proton for each electron", "ligand": {"name": "chloride", "as_a_neutral_molecule": "HCl", "SMILES_without_its_movable_protons,_and_with_its_donors_numbered": "[Cl-:1]"}, "about": "An equilibrium in water at 25 °C and infinite dilution, of the sort that decides what wet etches, cleans and polishes dissolve and keep in solution. A complex here has one central atom, and is given in its lowest form found, with whatever number of bound waters that has. Ions and ligands are crossed to fill series, so many of these species would really precipitate, polymerise or react further, or form too slowly to be seen, and none of that is considered.", "series": ["Reduction of M(IV) with 1 × chloride, at a net charge of +1, to M(III), with a proton for each electron", "Reduction of Ti(IV) with 1 × L, at a net charge of +1, to Ti(III), with a proton for each electron", "Reduction of Ti(IV) with n × chloride, at a net charge of +1, to Ti(III), with a proton for each electron", "Reduction of Ti(IV) with 1 × chloride, at a net charge of q, to Ti(III), with a proton for each electron"], "method": {"solvent": "There are two models of the water, both inside a continuum. The fuller one gives each solute 12 explicit outer waters, beyond any that are bound to its centre. The other has no outer waters. The continuum has no hydrogen bonds, and hydrates small or highly charged ions too weakly, so without outer waters a reaction that neutralises charge is often too favourable by many powers of ten.", "structures": "The learned potential OrbMol-v2, with a cheap continuum and corrections from DFT, searched the number of bound waters, the donors, the protons' places, the shape and the conformation. The lowest forms were then relaxed in B3LYP-D4 by PySCF, in C-PCM water with SMD's radii, with def2-SVP on H to F, def2-TZVP on heavier atoms (less the main groups' f functions), and diffuse functions on N, chalcogens and halogens. They were ranked by their free energy in ωB97M-V, the main method, less 8 kJ/mol for each bound water, which is our estimate of its gain from outer waters. The lowest was given outer waters, as were any close second and any likely form with one or two more bound waters, which may last only among outer ones. The lowest of those was then taken, by that method and the potential's vibrations, or by DFT's own where those were in doubt. It's used in every method. The model with no outer waters uses the form from which that cluster was begun, which needn't be its own lowest. Except under its clusters, a species is described below as it is with no outer waters.", "outer_waters": "The learned potential searched about 250 arrangements of the outer waters on that form, and B3LYP-D4 relaxed the whole of the likeliest cluster in which the solute keeps its protons and ligands. Its vibrations are from one-sided differences of DFT's forces, less the potential's estimate of their anharmonic error. A solute X has the chemical potential of X(H₂O)₁₂, less that of (H₂O)₁₂ at a twelfth of the liquid's concentration. One minimum so stands for the liquid's many arrangements. Bound waters may come off as it relaxes, which leaves more than 12 outer ones, and those further ones are subtracted at water's own chemical potential. The solute's conformation isn't searched again among the waters, so it may keep an inner hydrogen bond that they would really open. A free ligand, or an ion with only water's ligands, usually has the mean of two or three independent searches. Any CCSD(T) value with outer waters is ωB97M-V's, plus what CCSD(T) changes in the reaction without them, in which each proton is for this counted as H₃O⁺ less H₂O. There is none if a species has another form among the waters.", "free_energies": "All methods share the terms for nuclear motion: a rigid rotor with B3LYP-D4's unscaled harmonic vibrations, from differences of its forces, with Grimme's free-rotor entropy for modes under about 100 cm⁻¹. Small imaginary wavenumbers, which waters' nearly free turns often give, count as real. The terms include the spin's multiplicity and the symmetry number, which for a complex and its clusters is that of its donors on the nearest ideal polyhedron, halved if it's chiral and its ligand isn't. A linear complex has the whole molecule's, if that is larger. Other forms, conformers and orbital degeneracy aren't counted. Solutes are at 1 mol/L, and water is the pure liquid.", "stand_ins": "So it searched again, with a closed-shell element standing in for the centre, for the outer waters of [TiOCl(H₂O)₄]⁺, and for the outer waters of [TiCl(OH)(H₂O)₄]⁺. DFT relaxed both results with the real element, and the second was taken if it was clearly lower or a new form.", "energies": "Final energies are single points by PySCF, in the def2-TZVPD basis with density fitting, in SMD's continuum of water at 25 °C, with SMD18's radii for Br and I and at least 2 Å for each metal. Elements past Kr have def2's scalar-relativistic core potentials, and there is no other relativity, no spin–orbit coupling and no counterpoise correction. The second continuum is C-PCM, with 1.2 times the van der Waals radii (1.32 Å for H, and at least 2.4 Å for metals) and no surface tensions. The values in a vacuum are on the same structures. There most ions with two or more negative charges don't bind their last electrons, which only the basis holds in. Open shells are unrestricted. Several fillings of the centre's open shell were tried where its levels lie close.", "water": "With outer waters, a water molecule's chemical potential is the step from (H₂O)₁₂ to (H₂O)₁₃, by the means of about 16 searches of each. Without them, it's that of one molecule in the continuum, at 55.34 mol/L.", "electrons": "The electron is at the standard hydrogen electrode, with H₂ gas at 1 bar calculated in the same method.", "properties": "Charges, spins and Wiberg's bond orders are of ωB97M-V's orbitals in SMD, in intrinsic atomic orbitals that are built on the free atoms' Hartree–Fock orbitals. The frontier levels are that calculation's too, where the lowest empty one is often a diffuse state, and the dipole is about the centre of mass.", "tests": "Of 464 species that were searched again with twice the starts, 13 came out over 14 kJ/mol lower with outer waters, which is 2.5 powers of ten in a constant, and 13 as much higher. The largest fall was 25 kJ/mol. Of 925 searches of outer waters on ions that had several, 1 ended over 25 kJ/mol above their middle one, or the lower of two. Such a stray is left out, but wouldn't be noticed in a complex with a ligand, which nearly always has only one. In 189 reactions with no outer waters, ωB97M-V/def2-QZVPPD was 2.9 kJ/mol from the main method on average (4.2% of their free energies' mean size). In 189 reactions with no outer waters, ωB97M-V by Psi4 was 0.9 kJ/mol from the main method on average (1.3% of their free energies' mean size).", "runs": "The runs below include those on rival forms, whose warnings needn't apply to the forms that are used."}, "results": [{"model": "with 12 outer waters", "equation": "[TiOCl(H₂O)₄]⁺ + H⁺ + e⁻ ⇌ [TiCl(OH)(H₂O)₄]⁺", "known_error": "Against 76 potentials that were measured, or follow from measured constants, ωB97M-V's values with 12 outer waters were 0.20 V off on average (34% of their mean size), with a mean error of +0.12. The other methods' average misses were: PBE0-D3(BJ) 0.19, r²SCAN-D4 0.31, CCSD(T) 0.08 (on 12). Between like-charged cases that differ only in the ion or the ligand, the 104 changes were off by 35% of their measured mean size, and 96% of the 83 of 0.2 V or more had the right sign. Within one oxidation state, the 46 changes were off by 14% of their measured mean size, and 100% of the 35 of 0.2 V or more had the right sign. The check of ωB97M-V, whose marks were 0.3 V, 50% and 85%, was passed. For the 6 with this case's charges, the mean error was +0.16, with a standard deviation of 0.28. For the 6 with this ligand, the mean error was +0.02, with a standard deviation of 0.19. Too few have this ion to give an error for those.", "scatter": "Independent searches of one solute's outer waters scatter by about 6 kJ/mol, which here is a standard deviation of about 0.08 in the value.", "standard potential against the hydrogen electrode, in V": {"ωB97M-V": 0.23, "PBE0-D3(BJ)": 0.0, "r²SCAN-D4": -0.47}, "agreement": "The 3 methods differ in sign, and span 0.70, or 304% of ωB97M-V's value. They share the structures and the model of the water, whose errors aren't in that spread."}, {"model": "with no outer waters", "equation": "[TiOCl(H₂O)₄]⁺ + H⁺ + e⁻ ⇌ [TiCl(OH)(H₂O)₄]⁺", "known_error": "Against 76 potentials that were measured, or follow from measured constants, ωB97M-V's values with no outer waters were 0.47 V off on average (83% of their mean size), with a mean error of +0.43. The other methods' average misses were: PBE0-D3(BJ) 0.36, r²SCAN-D4 0.27, LC-ωPBE-D3(BJ) 0.44, CCSD(T) 0.29 (on 12). Between like-charged cases that differ only in the ion or the ligand, the 104 changes were off by 29% of their measured mean size, and 99% of the 83 of 0.2 V or more had the right sign. Within one oxidation state, the 46 changes were off by 18% of their measured mean size, and 100% of the 35 of 0.2 V or more had the right sign. The check of ωB97M-V, whose marks were 0.3 V, 50% and 85%, was missed. For the 6 with this case's charges, the mean error was +0.26, with a standard deviation of 0.21. For the 6 with this ligand, the mean error was +0.51, with a standard deviation of 0.38. Too few have this ion to give an error for those.", "standard potential against the hydrogen electrode, in V": {"ωB97M-V": 0.32, "PBE0-D3(BJ)": 0.2, "r²SCAN-D4": -0.26, "LC-ωPBE-D3(BJ)": 0.36}, "agreement": "The 4 methods differ in sign, and span 0.62, or 194% of ωB97M-V's value. They share the structures and the model of the water, whose errors aren't in that spread.", "in_another_continuum": {"ωB97M-V in C-PCM": 0.4}}], "change_per_unit_of_pH_V": -0.059, "free_energy's_parts_kJ_per_mol, with H₂ as the reductant": {"ωB97M-V energy in a vacuum": -50.2, "ωB97M-V SMD solvation": 3.5, "B3LYP-D4 nuclear motion, with spin and symmetry": 15.7, "total with no outer waters": -31.0, "ωB97M-V change to the model with outer waters": 9.2, "total with 12 outer waters": -21.8}, "species": [{"species": "[TiOCl(H₂O)₄]⁺", "spin": "singlet", "coordination_number": 6, "shape": "distorted octahedral", "opposite_each_other": ["Cl and H₂O", "H₂O and H₂O", "H₂O and O"], "bonds_to_the_centre": [{"donor": "Cl", "B3LYP-D4_lengths_Å": [2.333], "ωB97M-V_bond_orders": [0.73]}, {"donor": "O", "B3LYP-D4_lengths_Å": [1.623], "ωB97M-V_bond_orders": [2.06]}, {"donor": "H₂O", "B3LYP-D4_lengths_Å": [2.095, 2.097, 2.149, 2.407], "ωB97M-V_bond_orders": [0.38, 0.38, 0.32, 0.16]}], "ωB97M-V_charges_e": {"Ti": 1.34, "Cl": -0.51, "H₂O, on average": 0.19, "O": -0.57}, "most_positive_proton": {"on": "O", "ωB97M-V_charge_e": 0.452, "B3LYP-D4_bond_length_Å": 0.972}, "ωB97M-V_levels_eV": {"highest filled": -10.607, "lowest empty": -0.027}, "ωB97M-V_dipole_D": 16.85, "ωB97M-V_SMD_solvation_energy_kJ_per_mol": -418.5, "B3LYP-D4_zero_point_energy_kJ_per_mol": 269.9, "symmetry_number": 1, "searched": {"relaxations by the learned potential": 264, "constitutions ranked by DFT": 17, "forms that DFT began to relax": 6}, "other_forms": [{"form": "[TiCl(OH)₂(H₂O)₃]⁺", "spin": "singlet", "shape": "octahedral", "donors": {"Cl": 1, "H₂O": 3, "OH": 2}, "free_energy_above_it_with_no_outer_waters_kJ_per_mol": {"ωB97M-V": 4.0, "PBE0-D3(BJ)": -0.9, "r²SCAN-D4": -7.2, "LC-ωPBE-D3(BJ)": 8.8}}, {"form": "[TiOCl(H₂O)₃]⁺", "spin": "singlet", "shape": "trigonal bipyramidal", "donors": {"Cl": 1, "H₂O": 3, "O": 1}, "free_energy_above_it_with_no_outer_waters_kJ_per_mol": {"ωB97M-V": 16.5, "PBE0-D3(BJ)": 11.6, "r²SCAN-D4": 15.8, "LC-ωPBE-D3(BJ)": 12.8}}], "B3LYP-D4_harmonic_wavenumbers_cm⁻¹": "76 108 120 128 139 145 154 176 177 183 186 222 233 260 276 322 329 335 348 393 416 434 494 628 636 664 1004 1572 1574 1580 1609 3728 3730 3738 3755 3804 3807 3812 3832", "B3LYP-D4_atoms_Å": "Ti 0.000 0.000 0.000; Cl 0.903 0.240 2.137; O -1.940 -0.185 0.775; O -0.973 0.459 -1.860; O 0.239 -1.564 -0.362; O 1.734 0.730 -0.921; O -0.486 2.348 0.208; H -2.536 -0.851 0.391; H -2.465 0.623 0.910; H -1.383 -0.289 -2.327; H -1.606 1.195 -1.913; H 1.810 1.683 -1.104; H 2.096 0.259 -1.691; H 0.053 2.836 0.850; H -0.491 2.897 -0.593", "forms_compared_with_outer_waters": {"about": "Each is from its own search, and as DFT left it. Their free energies are by ωB97M-V and the learned potential's vibrations, and are unsure by about 10 kJ/mol. ", "forms": [{"form": "[TiOCl(H₂O)₄]⁺", "spin": "singlet", "shape": "octahedral", "donors": {"Cl": 1, "H₂O": 4, "O": 1}, "free_energy_kJ_per_mol": 0}, {"form": "[TiCl(OH)₂(H₂O)₃]⁺", "spin": "singlet", "shape": "octahedral", "donors": {"Cl": 1, "H₂O": 3, "OH": 2}, "free_energy_kJ_per_mol": 10}]}, "its_clusters_with_outer_waters": [{"hydrogen_bonds_given_to_the_outer_waters": 8, "hydrogen_bonds_taken_from_them": 2, "ωB97M-V_charge_on_them_e": 0.55, "B3LYP-D4_bonds_to_the_centre_Å": {"Cl": [2.351], "O": [1.639], "H₂O": [2.048, 2.077, 2.079, 2.56]}, "ωB97M-V_chemical_potential_less_that_with_no_outer_waters_kJ_per_mol": -33.9}], "the_first_cluster's_B3LYP-D4_atoms_Å": "Ti 0.000 0.000 0.000; Cl 0.196 1.032 2.103; O -1.906 -0.696 0.446; O -0.593 -0.214 -1.981; O 0.722 -1.460 0.182; O 1.636 1.001 -0.720; O -1.201 2.172 -0.628; H -2.113 -1.557 -0.024; H -2.663 -0.064 0.290; H -0.517 -1.090 -2.451; H -0.524 0.534 -2.616; H 1.734 2.000 -0.797; H 2.152 0.580 -1.464; H -0.886 3.001 -0.185; H -1.066 2.319 -1.586; O -3.663 1.265 0.025; H -2.865 1.759 -0.290; H -4.226 1.159 -0.757; O 2.106 -2.729 -1.867; H 2.490 -1.910 -2.253; H 1.699 -2.400 -1.034; O 1.278 4.068 -3.535; H 1.011 4.963 -3.792; H 1.915 3.754 -4.232; O 2.863 2.932 -5.408; H 2.439 2.046 -5.322; H 3.784 2.801 -5.137; O 1.987 3.589 -0.952; H 2.924 3.838 -0.765; H 1.809 3.826 -1.895; O -0.382 -2.674 -2.901; H 0.569 -2.826 -2.646; H -0.469 -2.921 -3.834; O -2.240 -3.002 -0.834; H -1.637 -2.968 -1.612; H -3.123 -3.164 -1.201; O 2.892 -0.197 -2.742; H 2.400 0.065 -3.562; H 3.818 0.044 -2.897; O -0.158 4.436 0.479; H 0.692 4.265 0.001; H -0.510 5.250 0.088; O -0.550 2.081 -3.444; H 0.058 2.867 -3.485; H -1.319 2.304 -3.991; O 4.581 4.209 -0.315; H 4.861 5.103 -0.569; H 5.223 3.623 -0.746; O 1.420 0.637 -4.871; H 0.622 1.052 -4.474; H 1.096 0.002 -5.528"}, {"species": "[TiCl(OH)(H₂O)₄]⁺", "spin": "doublet", "spins_tried": ["doublet"], "ωB97M-V_⟨S²⟩": 0.752, "coordination_number": 6, "shape": "octahedral", "opposite_each_other": ["Cl and H₂O", "H₂O and H₂O", "H₂O and OH"], "bonds_to_the_centre": [{"donor": "Cl", "B3LYP-D4_lengths_Å": [2.406], "ωB97M-V_bond_orders": [0.6]}, {"donor": "OH", "B3LYP-D4_lengths_Å": [1.833], "ωB97M-V_bond_orders": [1.0]}, {"donor": "H₂O", "B3LYP-D4_lengths_Å": [2.133, 2.138, 2.152, 2.243], "ωB97M-V_bond_orders": [0.34, 0.33, 0.3, 0.25]}], "ωB97M-V_charges_e": {"Ti": 1.31, "Cl": -0.62, "OH": -0.39, "H₂O, on average": 0.17}, "ωB97M-V_spin_on_the_centre": 0.99, "most_positive_proton": {"on": "O", "ωB97M-V_charge_e": 0.439, "B3LYP-D4_bond_length_Å": 0.972}, "ωB97M-V_levels_eV": {"highest filled": -8.538, "lowest empty": 0.395}, "ωB97M-V_dipole_D": 16.57, "ωB97M-V_SMD_solvation_energy_kJ_per_mol": -415.0, "B3LYP-D4_zero_point_energy_kJ_per_mol": 290.2, "symmetry_number": 1, "searched": {"relaxations by the learned potential": 132, "constitutions ranked by DFT": 4, "forms that DFT began to relax": 6}, "other_forms": [{"form": "[TiCl(OH)(H₂O)₃]⁺", "spin": "doublet", "shape": "trigonal bipyramidal", "donors": {"Cl": 1, "OH": 1, "H₂O": 3}, "free_energy_above_it_with_no_outer_waters_kJ_per_mol": {"ωB97M-V": 21.3, "PBE0-D3(BJ)": 16.3, "r²SCAN-D4": 19.3, "LC-ωPBE-D3(BJ)": 17.3}}], "B3LYP-D4_harmonic_wavenumbers_cm⁻¹": "54 82 104 114 124 126 134 141 156 163 173 181 188 205 230 274 282 294 309 342 363 368 381 387 555 562 598 606 662 1574 1577 1578 1585 3740 3740 3742 3746 3814 3814 3815 3816 3823", "B3LYP-D4_atoms_Å": "Ti 0.000 0.000 0.000; Cl -0.626 2.068 1.059; O -1.200 -0.105 -1.382; O -1.199 -1.073 1.400; O 0.967 -1.856 -0.499; O 1.605 -0.073 1.565; O 1.505 0.986 -1.154; H -1.074 -0.387 -2.300; H -0.939 -1.965 1.685; H -1.571 -0.630 2.181; H 0.759 -2.657 0.011; H 1.926 -1.875 -0.653; H 1.840 -0.945 1.924; H 1.500 0.513 2.333; H 1.676 1.935 -1.032; H 2.372 0.564 -1.273", "its_clusters_with_outer_waters": [{"hydrogen_bonds_given_to_the_outer_waters": 8, "hydrogen_bonds_taken_from_them": 3, "ωB97M-V_charge_on_them_e": 0.48, "B3LYP-D4_bonds_to_the_centre_Å": {"Cl": [2.492], "OH": [1.856], "H₂O": [2.12, 2.127, 2.138, 2.196]}, "ωB97M-V_chemical_potential_less_that_with_no_outer_waters_kJ_per_mol": -24.7}], "the_first_cluster's_B3LYP-D4_atoms_Å": "Ti 0.000 0.000 0.000; Cl 0.448 2.092 1.278; O -0.936 0.888 -1.334; O -1.632 -0.436 1.280; O -0.355 -1.875 -0.964; O 1.102 -1.238 1.442; O 1.900 0.034 -0.955; H -1.272 0.484 -2.147; H -1.926 -1.384 1.265; H -1.607 -0.124 2.215; H -0.979 -2.463 -0.475; H 0.476 -2.375 -1.166; H 2.020 -1.551 1.229; H 1.104 -1.036 2.416; H 2.690 0.347 -0.420; H 2.137 -0.865 -1.290; O 2.874 -4.261 3.035; H 3.189 -5.175 2.966; H 1.945 -4.284 2.708; O 3.368 -3.949 -3.552; H 3.531 -4.895 -3.410; H 4.240 -3.584 -3.773; O 3.423 -2.515 0.972; H 4.327 -2.135 0.934; H 3.404 -3.176 1.703; O -2.085 -3.035 0.803; H -1.439 -3.578 1.299; H -2.912 -3.567 0.704; O 2.166 -2.650 -1.438; H 2.690 -2.784 -0.614; H 2.620 -3.136 -2.165; O -4.429 -4.420 0.472; H -4.390 -5.061 -0.257; H -4.690 -4.946 1.244; O 2.970 1.269 3.044; H 2.554 0.512 3.504; H 2.207 1.687 2.593; O 3.999 0.842 0.477; H 3.713 0.921 1.417; H 4.691 0.147 0.483; O -1.146 0.753 3.695; H -0.741 1.496 3.203; H -1.794 1.152 4.297; O 1.162 -0.686 4.066; H 1.121 -1.452 4.657; H 0.304 -0.212 4.162; O 5.874 -1.254 0.634; H 6.519 -1.170 1.355; H 6.393 -1.511 -0.144; O 0.373 -3.958 1.797; H 0.566 -3.010 1.617; H 0.602 -4.410 0.969"}], "run_times": ["a search by a learned potential (OrbMol-v2, with a cheap continuum), with single points by B3LYP-D4 in C-PCM water in PySCF, 2 runs (3 to 18 atoms): 18 to 151 s each on 8 vCPUs (AMD EPYC).", "relaxation of the likeliest forms by B3LYP-D4 in C-PCM water, in PySCF, 2 runs (18 to 19 atoms): 433 to 929 s each on 8 vCPUs (AMD EPYC).", "a search by a learned potential (OrbMol-v2, with a cheap continuum), with single points and forces by B3LYP-D4 in C-PCM water in PySCF, 2 runs (19 to 21 atoms): 237 to 253 s each on 8 vCPUs (AMD EPYC, Intel Xeon).", "relaxation of the likeliest forms by B3LYP-D4 in C-PCM water, in PySCF (3 atoms): 17 s on 4 vCPUs (AMD EPYC).", "vibrations by B3LYP-D4 in C-PCM water, in PySCF, 3 runs (2 to 12 atoms): 5 to 324 s each on 4 vCPUs (AMD EPYC, Intel Xeon).", "def2-TZVPD single points in PySCF, in four functionals in SMD water, and in ωB97M-V also in C-PCM and a vacuum, 10 runs (2 to 16 atoms): 5 to 410 s each on 4 vCPUs (AMD EPYC).", "vibrations by B3LYP-D4 in C-PCM water, in PySCF, 4 runs (13 to 16 atoms): 168 to 348 s each on 16 vCPUs (AMD EPYC).", "a search for forms with more bound waters by a learned potential (OrbMol-v2, with a cheap continuum), with single points by B3LYP-D4 in C-PCM water in PySCF (18 atoms): 57 s on 8 vCPUs (AMD EPYC).", "a search of outer waters by a learned potential (OrbMol-v2, with a cheap continuum), 3 runs (51 to 52 atoms): 512 to 1,065 s each on 32 vCPUs (AMD EPYC, Intel Xeon).", "relaxation with outer waters by B3LYP-D4 in C-PCM water, in PySCF, 6 runs (51 to 52 atoms): 609 to 1,425 s each on 16 vCPUs (AMD EPYC, Intel Xeon).", "a search of outer waters by a learned potential (OrbMol-v2, with a cheap continuum), with a closed-shell stand-in for the centre, 3 runs (51 to 52 atoms): 702 to 1,211 s each on 32 vCPUs (AMD EPYC, Intel Xeon).", "def2-TZVPD single points in PySCF, in three functionals in SMD water, 3 runs (51 to 52 atoms): 1,119 to 1,501 s each on 16 vCPUs (AMD EPYC, Intel Xeon).", "vibrations with outer waters by B3LYP-D4 in C-PCM water, in PySCF, 5 runs (51 to 52 atoms): 1,627 to 1,911 s each on 32 vCPUs (AMD EPYC, Intel Xeon).", "relaxation by B3LYP-D4 in C-PCM water, in PySCF (2 atoms): 17 s on 4 vCPUs (AMD EPYC)."]}